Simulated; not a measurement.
{"formula": "Co2Al", "space_group": "Cmmm", "property": "optical response and colour of a metal", "method": {"name": "r²SCAN", "program": "dft", "known_error": "In our tests on 21 metals, its reflectance near 633 nm missed the measured one by 4 percentage points in the median, but by 19 to 28 in copper, TiN and AuAl₂, and in an earlier test by 38 in VN."}, "notes": ["The spectrum is that of independent particles, without local fields or spin–orbit coupling. The free electrons' damping isn't calculated, but taken as 0.1 eV. The transitions between bands are smeared by 0.1 eV, and their lifetimes, which would smooth peaks and dips, are left out.", "A reflectance is a flat surface's at normal incidence, and the colour is that of its mirror reflection in daylight. They and ε are means over polarisations. The film is free-standing and has that mean ε, and the sunlight is AM1.5G. The sphere is far smaller than the wavelength, and a value for a range is a mean over photon energy.", "These are the figures of the magnetic order that is given, and can change much with that order. The plasma energy and colour can be far off if the moments are false.", "The lowest plasmon is taken as the first energy at which ε₁ rises through zero with an ε₂ under 2, or under 5 if that zero is sharp. The strongest peak of energy loss can lie far higher. Over 8 eV ε₁ often grazes zero, so the plasmon can be many eV wide, and another zero could have counted. Its energy hasn't been tested against measurement.", "The remaining notes are on the crystal's structure and ground state.", "r²SCAN puts the magnetic metals Cr, Fe and Co too low in energy beside many of their compounds, so one that has been made can seem unstable, most of all where that element is among its competing phases.", "r²SCAN can give a metal moments that are too large, or that the real one lacks, and can choose the wrong order."], "values": {"unscreened_plasma_energy_of_free_electrons_eV": 5.34, "least_unscreened_plasma_energy_over_polarisations_eV": 4.93, "polarisation_of_plasmon_and_onset": "along a", "lowest_plasmon_eV": 17.91, "interband_onset_eV": null, "reflectance_percent": {"450 nm": 49, "550 nm": 50, "633 nm": 59, "650 nm": 61}, "permittivity_at_633_nm": {"ε1": -6.6, "ε2": 15}, "interband_ε2": {"0.5 eV": 45, "0.75 eV": 20, "1 eV": 20, "1.25 eV": 25, "1.5 eV": 29, "2 eV": 14, "3 eV": 11, "5 eV": 6.7}, "plasmonic_quality_−ε1/ε2_at_633_nm": 0.44, "colour_CIELAB": {"L*": 77, "a*": 6, "b*": 3, "C*": 7}, "sunlight_absorbed_by_an_opaque_piece_percent": 40, "daylight_through_a_10_nm_film_percent": 32, "width_of_hyperbolic_range_eV": 0.0, "absorption_of_a_small_sphere_in_water_um2_per_um3": {"400 to 700 nm": 19, "700 to 1350 nm": 5.4}, "mean_interband_ε2_from_800_to_2500_nm": 25}, "structure": {"cell": {"a": 4.005, "b": 12.066, "c": 2.838}, "sites": [["Co", "2a", 0, 0, 0], ["Co", "2c", 0.5, 0, 0.5], ["Co", "4i", 0, 0.3388, 0], ["Al", "4j", 0, 0.1688, 0.5]], "relaxed_in": "r²SCAN", "starting_structure": "a calculated one from the Alexandria database"}, "ground_state": {"method": "r²SCAN", "program": "dft", "energy_above_hull_meV_per_atom": 30, "magnetic_order": "ferromagnetic"}, "notes_on_the_results": {"notes": ["The free electrons' plasma energy is 5.34 eV (5.6 along a, 4.9 along b and 5.4 along c). The plasmon is given for light polarised along a, where the crystal conducts best. That polarisation's ε₁ first rises through zero at 1.23 eV, but with an ε₂ of 18 that is too damped to count as a plasmon. The lowest zero that is sharp, or has little loss, is the plasmon at 17.91 eV.", "Up to 8 eV, the mean ε₂ of the transitions between bands has local peaks of 30 at 1.5 eV and 9.3 at 6.2 eV. For light polarised along a, the ε₂ of the transitions between bands is already over 1 at 0.3 eV, the lowest energy that is looked at, so no onset is given. A clear window, in which it stays under 1 just above the plasmon, is looked for only where the plasmon lies under 5 eV.", "At 633 nm, depending on the polarisation, it reflects 57% along a, 64% along b and 57% along c, a contrast of 7 points.", "The absorption of a small sphere of it in water has no strong, clear peak between 0.5 and 5 eV, but rises to 59 μm² per μm³ by 5 eV. The sphere's plasmon needs ε₁ near −3.5 and a small ε₂.", "From 3.54 eV to 4.71 eV, ε₁ is negative for one polarisation and positive for another, and that is the widest of several such stretches. But to count as hyperbolic it has to be larger in size than ε₂ in both, and no such range is 0.05 eV wide. Within that stretch it comes nearest at 3.72 eV, where ε is −0.74 + 10i along a, 0.25 + 11i along b and 0.66 + 8.4i along c."]}, "run_times": {"this_property": ["r²SCAN single point with independent-particle optics (6 atoms, 1,152 k-points, 85 bands, k·p interpolation between the k-points, spin-polarised): 3.4 min on 4 vCPUs (AMD EPYC)."]}}